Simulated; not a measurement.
{"formula": "Rh5Pt", "space_group": "P4/mmm", "property": "plasma frequency and Fermi velocity", "method": {"name": "r²SCAN", "program": "The DFT code and BoltzTraP2 26.3.1", "known_error": "In our tests on 28 metals, its plasma frequencies missed the measured ones by 13% in the median and were mostly too high, most of all in the magnets Fe and FeSn, at 1.7 and 2.6 times the measured."}, "notes": ["BoltzTraP2 interpolated the bands from 3996 irreducible k-points. The sums over the Fermi surface are at 300 K, without spin–orbit coupling. The plasma frequency is Drude's, unscreened. All electrons are taken to have one mean free path λ, which isn't calculated. Correlations that make electrons heavier are left out."], "structure": {"cell": {"a": 2.701, "c": 11.496}, "sites": [["Rh", "1a", 0, 0, 0], ["Rh", "2g", 0, 0, 0.3272], ["Rh", "2h", 0.5, 0.5, 0.165], ["Pt", "1d", 0.5, 0.5, 0.5]], "relaxed_in": "r²SCAN", "starting_structure": "a calculated one from the Alexandria database"}, "values": {"plasma_frequency_eV": 8.59, "rms_fermi_velocity_1e5_m_per_s": 5.4, "resistivity_times_mean_free_path_1e-16_ohm_m2": 3.84, "lowest_plasma_frequency_eV": 8.14, "highest_plasma_frequency_eV": 8.8, "resistivity_times_mean_free_path_along_best_axis_1e-16_ohm_m2": 3.59, "resistivity_times_mean_free_path_along_worst_axis_1e-16_ohm_m2": 4.44}, "ground_state": {"method": "r²SCAN", "program": "dft", "energy_above_hull_meV_per_atom": 7, "magnetic_order": "none"}, "notes_on_the_results": {"notes": ["The plasma frequency is 8.80 eV in the ab plane and 8.14 along c, with a root mean square of 8.59. On their own k-mesh, these sums have 1.35 states per eV and atom at the Fermi level.", "The resistivity times λ is 3.59 × 10⁻¹⁶ Ω m² in the ab plane and 4.44 along c, with a harmonic mean of 3.84.", "The remaining notes are on the crystal's structure and ground state.", "The crystal lies 7 meV per atom above another structure of this formula, one from Alexandria in space group Cmmm."]}, "run_times": {"this_property": ["r²SCAN single point with band energies, 6 runs (6 atoms, 512 k-points): from 15 s (bands at 98 k-points) to 25 s (bands at 320 k-points) on 4 vCPUs, summing to 1.9 min.", "r²SCAN single point with band energies, 7 runs (6 atoms, 512 k-points): from 7 s (bands at 588 k-points) to 22 s (bands at 734 k-points) on 16 vCPUs, summing to 78 s.", "BoltzTraP2, band interpolation and Boltzmann transport, 4 runs (6 atoms): from 13 s (15 bands, 98 irreducible k-points) to 33 s (16 bands, 1,467 irreducible k-points) on 4 vCPUs (Intel Xeon), summing to 81 s.", "BoltzTraP2, band interpolation and Boltzmann transport (6 atoms, 16 bands, 3,996 irreducible k-points): 1.8 min on 32 vCPUs (AMD EPYC).", "Together these used 91 vCPU-minutes."]}}